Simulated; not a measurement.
{"material": "amorphous SiO₂/largely crystalline HfO₂ with an oxide layer of 75% P and 25% Pa", "family": "dipole layers between amorphous silica and largely crystalline hafnia", "design": {"dopant": "P", "codopant": "Pa", "share": 25}, "added_cations_1e14_per_cm2": {"P": 5.44, "Pa": 1.81}, "method": "Learned potentials made this structure. NEP89 quenched the two films, and PET-MAD relaxed them, and then, with every mass set to 25 u, melted the middle of the stack at 5000 K, held it at 3200 K for 4.5 ps, cooled it to 1400 K in 9 ps and then to 100 K, and relaxed it. r²SCAN at 500 eV (PAW, Γ point, dipole correction) then relaxed it for up to 12 steps, towards 0.12 eV/Å. Atoms tagged 0 stayed where the potentials put them, and those tagged 2 moved as one body. The undoped stacks' and crystalline oxides' values were calculated beforehand in the DFT code, with the same PAW files. A threshold shift is the vacuum step of a blank, which is the same stack with a layer of HfO₂, less this stack's. In trials with P alone, no chain of bonds joined the silica to the hafnia in 3 of 16 cells. The shift of such a cell is that of two separate faces with the oxide between them, and not of a bonded gate stack.", "check_against_measurements": "This method missed its check: for six elements, differences between mean shifts were 0.32 V off, where 0.25 was allowed and predicting no change gives 0.44. That supports a large change's direction, and not its size. The other quantities are unchecked. No measured shift was compared for P. No measured shift was compared for Pa.", "limits": "There is no silicon channel, gate metal or fixed charge, and the layer was put at the interface by hand. The potentials have no explicit long-range electrostatics. PET-MAD's energies favour large dipoles more than r²SCAN's do, so it probably exaggerates differences between layers. The slab's free faces can set its gap. The melt's height is fixed by an assumed volume for each oxide, which the added thickness mostly repeats.", "note": "This is one small glass. Its step scatters from glass to glass by 0.6 to 1.2 V, depending on the layer, so only the mean of many is a prediction. A state's shares are as the DFT code divides it among the atoms, and another division would give other shares.", "zero_of_the_shifts": "The blank only adds HfO₂ to HfO₂, which should shift nothing, yet its vacuum step lies 0.26 ± 0.05 V from that of the stack with no layer, for an unknown cause. So the zero of these shifts is unsure by about that much, and those from the blank were mostly more negative than the measured ones.", "threshold_shift_of_all_cells_V": {"mean": -0.594, "standard_error": 0.094, "cells": 126, "mean_from_the_stack_with_no_layer": -0.326}, "r2SCAN": {"vacuum_step_hafnia_less_silica_eV": 0.068, "slab_gap_eV": 2.043, "highest_filled_state_shares": {"O": 0.94, "Si": 0.0, "Hf": 0.06, "Pa": 0.0, "P": 0.0}, "lowest_empty_state_shares": {"O": 0.08, "Si": 0.0, "Hf": 0.0, "Pa": 0.91, "P": 0.0}, "threshold_shift_V": -1.617, "largest_force_left_eV_per_angstrom": 0.106, "dopants": {"P": {"effective_coordination_number": 3.95, "oxygen_bond_angstrom": 1.537, "share_of_its_oxygens_on_Si": 0.29, "share_of_its_oxygens_on_Hf": 0.46}, "Pa": {"effective_coordination_number": 5.87, "oxygen_bond_angstrom": 2.216, "share_of_its_oxygens_on_Si": 0.36, "share_of_its_oxygens_on_Hf": 0.36}}, "Si_O_Si_bridges": 42, "oxygens_on_one_Si": 12, "O_O_bonds": 0}, "structure_from_the_learned_potentials": {"cell_angstrom": [10.5, 10.5, 30.0], "elements": "O O Si O O O O O O O Si O O O Si Si O O Si Si O O Si Si O O Si O Si Si O Si Si Si Si Si O Si Si O Si O Si O O O O O Si O O O O O O Si O O O O O O O Si O O Si O O O O O Hf O O Hf O O O O O Hf Hf Hf O Hf O O O O Hf O O O Hf O O Hf Hf O O O O O O O Hf O O O Hf Hf Hf O O O O O O O O Hf O O O Hf Hf Hf O Hf O Hf O O Hf O O O O Hf Hf Hf O O Pa P O P O O O O P Pa O O O O O O O O P O P O O P O O O O", "tags": "0101110100101101000010010111110001110000000001010000111101111101111110002112122122111122222122111122112112122111211221212211211212222112112212211111111111111111111111111111", "positions_angstrom": [[8.918, 8.432, 8.248], [3.286, 0.471, 11.979], [9.775, 1.052, 7.014], [7.988, 10.192, 9.974], [9.287, 7.976, 10.846], [5.649, 0.549, 10.904], [4.837, 8.443, 7.846], [8.807, 6.356, 13.067], [6.283, 1.078, 8.462], [0.777, 1.049, 6.427], [4.548, 7.724, 15.645], [5.702, 6.305, 5.417], [0.795, 0.347, 11.038], [4.585, 6.499, 9.772], [7.134, 6.383, 6.29], [1.724, 0.438, 12.404], [3.78, 4.45, 5.162], [2.109, 9.531, 5.302], [1.842, 8.138, 6.143], [5.511, 2.351, 7.816], [3.687, 9.141, 15.475], [2.535, 3.349, 7.116], [4.111, 5.93, 5.813], [8.756, 3.366, 10.255], [6.579, 3.515, 7.593], [0.735, 8.395, 15.422], [0.421, 1.427, 9.87], [5.148, 4.432, 11.226], [8.893, 7.826, 12.429], [8.279, 8.612, 9.726], [4.159, 5.885, 7.437], [8.142, 3.76, 7.315], [2.794, 3.078, 8.685], [2.938, 5.882, 13.538], [3.817, 5.295, 10.583], [8.622, 4.768, 12.854], [8.94, 2.442, 6.715], [2.239, 0.499, 6.0], [9.228, 8.556, 6.657], [8.087, 7.658, 5.888], [5.133, 6.892, 8.28], [8.111, 5.044, 6.29], [3.501, 2.99, 5.852], [4.367, 2.756, 8.885], [4.866, 2.257, 6.342], [10.176, 2.67, 10.567], [2.849, 6.98, 5.494], [8.624, 4.592, 11.259], [3.508, 9.333, 8.175], [3.264, 0.193, 7.281], [6.653, 6.576, 7.832], [2.259, 8.384, 7.712], [6.813, 7.926, 10.13], [3.099, 5.942, 11.878], [1.337, 1.738, 13.249], [4.328, 10.149, 11.09], [0.204, 7.961, 6.2], [2.777, 4.415, 9.693], [7.583, 2.259, 10.439], [7.44, 8.546, 12.563], [4.847, 8.776, 11.796], [0.995, 6.558, 17.401], [8.663, 4.085, 8.826], [6.901, 0.883, 9.952], [3.559, 9.758, 9.716], [9.707, 3.922, 13.632], [6.217, 7.951, 11.672], [1.816, 1.951, 9.242], [10.007, 8.588, 13.302], [9.102, 10.183, 6.405], [2.8, 1.732, 5.069], [9.939, 0.973, 8.634], [10.297, 8.114, 24.504], [5.092, 7.981, 20.969], [10.225, 2.159, 19.353], [6.796, 2.866, 24.507], [1.325, 5.286, 21.23], [1.549, 4.16, 24.878], [3.296, 1.391, 23.117], [6.774, 5.304, 19.143], [10.295, 9.366, 22.921], [3.296, 2.865, 24.504], [8.312, 1.463, 19.667], [10.34, 8.967, 20.872], [5.202, 5.328, 21.168], [8.353, 6.669, 19.425], [8.547, 1.721, 24.931], [3.296, 6.642, 23.119], [6.798, 6.641, 23.118], [8.545, 9.41, 24.879], [8.547, 5.529, 23.406], [8.52, 0.088, 21.137], [10.297, 6.644, 23.115], [1.545, 1.719, 24.929], [4.874, 1.209, 19.063], [10.191, 0.048, 16.675], [0.164, 10.009, 19.178], [10.478, 3.72, 20.824], [3.297, 8.115, 24.506], [5.046, 1.719, 24.93], [8.677, 8.427, 17.457], [3.536, 4.952, 18.748], [10.296, 1.392, 23.118], [6.388, 2.367, 19.914], [8.355, 1.553, 17.602], [5.047, 6.969, 24.931], [5.038, 6.471, 19.447], [6.796, 9.365, 22.922], [10.296, 4.116, 22.924], [4.613, 0.01, 17.289], [6.698, 9.233, 20.797], [0.277, 8.785, 17.462], [6.798, 8.114, 24.505], [1.469, 10.388, 21.34], [2.949, 2.46, 18.998], [5.042, 4.16, 24.879], [8.543, 4.161, 24.881], [5.127, 0.085, 21.205], [6.797, 1.392, 23.119], [8.574, 5.412, 21.054], [8.549, 6.969, 24.931], [5.046, 0.279, 23.406], [0.465, 4.713, 18.878], [1.407, 2.498, 21.227], [3.296, 4.115, 22.921], [1.458, 1.185, 19.782], [6.848, 4.14, 20.802], [1.545, 0.279, 23.403], [8.558, 2.928, 21.024], [5.046, 5.529, 23.406], [5.046, 9.409, 24.879], [8.545, 0.28, 23.406], [6.796, 4.114, 22.923], [1.575, 7.913, 21.113], [3.314, 9.049, 20.864], [1.544, 9.41, 24.877], [6.663, 7.827, 19.08], [9.501, 1.973, 15.379], [3.297, 9.364, 22.921], [10.297, 2.865, 24.507], [1.655, 6.396, 19.657], [1.546, 5.53, 23.406], [1.545, 6.969, 24.931], [6.675, 10.438, 19.018], [0.884, 3.092, 14.84], [3.227, 10.234, 16.496], [3.256, 0.063, 19.551], [0.919, 8.358, 13.94], [4.87, 2.947, 17.8], [9.055, 5.761, 17.709], [2.041, 4.622, 14.045], [1.662, 9.592, 13.351], [8.983, 0.925, 16.356], [6.758, 9.084, 17.032], [7.851, 0.034, 15.753], [10.372, 7.462, 19.355], [8.448, 8.098, 20.906], [2.586, 3.661, 16.769], [4.548, 4.796, 13.603], [6.978, 4.375, 13.14], [3.274, 7.517, 19.377], [0.057, 4.45, 16.322], [3.466, 3.571, 17.974], [4.914, 7.371, 17.195], [0.006, 5.361, 17.516], [2.679, 0.956, 15.862], [6.066, 8.213, 15.206], [5.654, 4.978, 12.614], [2.214, 9.515, 17.415], [1.574, 7.08, 13.438], [5.959, 6.479, 12.325], [3.728, 6.748, 14.689]]}, "structure_after_r2SCAN": {"cell_angstrom": [10.5, 10.5, 30.0], "elements": "O O Si O O O O O O O Si O O O Si Si O O Si Si O O Si Si O O Si O Si Si O Si Si Si Si Si O Si Si O Si O Si O O O O O Si O O O O O O Si O O O O O O O Si O O Si O O O O O Hf O O Hf O O O O O Hf Hf Hf O Hf O O O O Hf O O O Hf O O Hf Hf O O O O O O O Hf O O O Hf Hf Hf O O O O O O O O Hf O O O Hf Hf Hf O Hf O Hf O O Hf O O O O Hf Hf Hf O O Pa P O P O O O O P Pa O O O O O O O O P O P O O P O O O O", "tags": "0101110100101101000010010111110001110000000001010000111101111101111110002112122122111122222122111122112112122111211221212211211212222112112212211111111111111111111111111111", "positions_angstrom": [[8.918, 8.432, 8.248], [3.201, 0.562, 11.958], [9.775, 1.052, 7.014], [7.953, 10.207, 9.956], [9.158, 7.934, 10.8], [5.598, 0.578, 10.905], [4.837, 8.443, 7.846], [8.635, 6.452, 13.054], [6.283, 1.078, 8.462], [0.777, 1.049, 6.427], [4.148, 8.082, 15.444], [5.702, 6.305, 5.417], [0.723, 0.394, 11.009], [4.552, 6.501, 9.757], [7.134, 6.383, 6.29], [1.629, 0.55, 12.372], [3.78, 4.45, 5.162], [2.109, 9.531, 5.302], [1.842, 8.138, 6.143], [5.511, 2.351, 7.816], [3.222, 9.457, 15.306], [2.535, 3.349, 7.116], [4.111, 5.93, 5.813], [8.701, 3.401, 10.272], [6.579, 3.515, 7.593], [0.49, 8.52, 15.296], [0.385, 1.484, 9.86], [4.988, 4.459, 11.29], [8.732, 7.896, 12.373], [8.196, 8.626, 9.688], [4.159, 5.885, 7.437], [8.142, 3.76, 7.315], [2.794, 3.078, 8.685], [2.676, 6.059, 13.418], [3.727, 5.337, 10.564], [8.462, 4.862, 12.833], [8.94, 2.442, 6.715], [2.239, 0.499, 6.0], [9.228, 8.556, 6.657], [8.087, 7.658, 5.888], [5.133, 6.892, 8.28], [8.111, 5.044, 6.29], [3.501, 2.99, 5.852], [4.367, 2.756, 8.885], [4.866, 2.257, 6.342], [10.142, 2.736, 10.545], [2.849, 6.98, 5.494], [8.465, 4.638, 11.241], [3.508, 9.333, 8.175], [3.264, 0.193, 7.281], [6.653, 6.576, 7.832], [2.259, 8.384, 7.712], [6.686, 7.998, 10.06], [2.943, 6.05, 11.783], [1.214, 1.862, 13.185], [4.247, 10.219, 11.089], [0.204, 7.961, 6.2], [2.738, 4.43, 9.653], [7.553, 2.27, 10.447], [7.296, 8.639, 12.48], [4.712, 8.823, 11.78], [0.558, 6.77, 17.216], [8.663, 4.085, 8.826], [6.866, 0.897, 9.968], [3.525, 9.804, 9.698], [9.607, 4.058, 13.553], [6.083, 8.014, 11.609], [1.796, 1.975, 9.241], [9.8, 8.772, 13.184], [9.102, 10.183, 6.405], [2.8, 1.732, 5.069], [9.939, 0.973, 8.634], [9.833, 8.517, 24.272], [4.636, 8.369, 20.762], [9.794, 2.476, 19.167], [6.333, 3.269, 24.275], [0.881, 5.624, 21.028], [1.086, 4.562, 24.646], [2.833, 1.794, 22.885], [6.317, 5.68, 18.897], [9.831, 9.768, 22.689], [2.833, 3.268, 24.273], [7.87, 1.83, 19.444], [9.885, 9.299, 20.663], [4.752, 5.697, 20.93], [7.894, 7.031, 19.137], [8.083, 2.123, 24.699], [2.833, 7.044, 22.887], [6.334, 7.044, 22.886], [8.081, 9.812, 24.647], [8.083, 5.931, 23.174], [8.055, 0.463, 20.907], [9.834, 7.046, 22.883], [1.082, 2.121, 24.697], [4.45, 1.533, 18.909], [9.745, 0.17, 16.417], [-0.283, 10.306, 18.951], [10.054, 4.041, 20.641], [2.833, 8.518, 24.274], [4.583, 2.122, 24.698], [8.213, 8.605, 17.288], [3.128, 5.273, 18.483], [9.832, 1.795, 22.886], [5.959, 2.738, 19.694], [8.052, 1.847, 17.37], [4.584, 7.372, 24.699], [4.589, 6.832, 19.241], [6.332, 9.767, 22.69], [9.832, 4.519, 22.692], [4.141, 0.333, 17.105], [6.25, 9.605, 20.583], [-0.164, 9.001, 17.3], [6.334, 8.516, 24.274], [0.997, 10.721, 21.112], [2.534, 2.791, 18.79], [4.579, 4.562, 24.647], [8.079, 4.564, 24.649], [4.72, 0.507, 20.944], [6.333, 1.794, 22.887], [8.112, 5.799, 20.798], [8.085, 7.371, 24.699], [4.583, 0.681, 23.174], [0.099, 4.95, 18.711], [0.995, 2.831, 21.015], [2.833, 4.518, 22.689], [1.021, 1.519, 19.577], [6.421, 4.52, 20.575], [1.082, 0.682, 23.171], [8.116, 3.3, 20.793], [4.583, 5.932, 23.174], [4.582, 9.812, 24.647], [8.082, 0.683, 23.174], [6.333, 4.517, 22.691], [1.114, 8.238, 20.899], [2.828, 9.37, 20.659], [1.081, 9.812, 24.645], [6.184, 8.216, 18.851], [9.246, 2.136, 15.154], [2.833, 9.766, 22.69], [9.833, 3.268, 24.275], [1.206, 6.703, 19.456], [1.082, 5.932, 23.174], [1.082, 7.371, 24.699], [6.252, 10.802, 18.76], [0.728, 3.221, 14.793], [2.76, 10.506, 16.373], [2.814, 0.39, 19.356], [0.694, 8.491, 13.824], [4.476, 3.253, 17.584], [8.654, 5.928, 17.536], [1.842, 4.762, 13.924], [1.509, 9.681, 13.26], [8.613, 1.159, 16.13], [6.322, 9.4, 16.883], [7.413, 0.324, 15.588], [9.937, 7.764, 19.145], [7.986, 8.461, 20.633], [2.213, 3.909, 16.543], [4.406, 5.0, 13.647], [6.832, 4.468, 13.162], [2.816, 7.836, 19.171], [-0.295, 4.585, 16.187], [3.088, 3.874, 17.774], [4.502, 7.741, 16.99], [-0.393, 5.545, 17.345], [2.137, 1.228, 15.766], [5.639, 8.638, 15.028], [5.504, 5.078, 12.647], [1.781, 9.757, 17.28], [1.276, 7.192, 13.274], [5.863, 6.54, 12.25], [3.439, 7.044, 14.476]]}, "run_times": ["melt and quench of 2 cells with the learned potential PET-MAD, 64 runs (172 atoms): 2,131 to 17,304 s each on 4 vCPUs (AMD EPYC, Intel Xeon).", "r²SCAN relaxation, 128 runs (172 atoms): 285 to 2,963 s each on 16 vCPUs (AMD EPYC, Intel Xeon).", "HSE06 single point, 4 runs (172 atoms): 396 to 627 s each on 16 vCPUs (AMD EPYC)."]}